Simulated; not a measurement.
{"step": "Ru(CH3)Cp(CO)2* → Ru(cyclo[CCHCHCHCH])(CH3)(CO)2* + H*", "abbreviations": {"Cp": "cyclopentadienyl, C5H5"}, "face": "Ru(0001)", "about": "Part of a network of reactions for the thermal atomic layer deposition of Ru on itself. The slab was cut from the crystal at rev-vdW-DF2's lattice (a = 2.711, c = 4.276 Å), and is 6.4 Å thick, with its lowest 50% of atoms held. In rev-vdW-DF2's tests of this slab with Cl, CO and an adatom, a finer k-mesh than the energies' moved an energy of adsorption by up to 0.01 eV (0.5%), a wider cell (where the site was the same) by 0.01 eV (0.6%), and more held layers by 0.07 eV (3.3%), where the percentages are of those energies' mean size.", "method": "Plane-wave PAW DFT in our DFT code. rev-vdW-DF2 made the structures and vibrations, from starts that learned potentials proposed, and r²SCAN+rVV10, optB88-vdW and RPBE are single points on those structures. optB88-vdW is close kin to rev-vdW-DF2, so their agreement shows little, and RPBE has no dispersion, so it binds large fragments too weakly. A star marks what is adsorbed. Each fragment is alone in its cell on a clean face, where a film that grows is crowded and rough. Energies are electronic, with no zero-point energy unless they say so. The slab is Ru100, with its lowest 50 atoms held, in a cell of 1.59 nm² by 25 Å, with a dipole correction. Its k-mesh is 2×2 shifted for structures and 3×3 shifted for energies, which are extrapolated from a Gaussian smearing of 0.2 eV. Each energy had a search for lower electronic states. rev-vdW-DF2's also tested for a magnet, and the other methods have spin only where it found one. Wavenumbers are with the slab held still, so by the reduced mass the stretch of a bond to one of its atoms is too low, by up to about half where that atom is much the lighter. Reactants and products are each at their lowest found, and apart, from runs that aren't among those timed here. For a metal complex that any cycle doses, a whole silane, H2, O2, O3 and N2O, that is only among the forms in which it lands from the gas. Free molecules and solids were relaxed in rev-vdW-DF2 too, in cells and meshes of their own, and each method has one cutoff for them and the slab. Atoms count as bonded within 1.22 times the sum of their covalent radii plus 0.1 Å, and hollows of different stacking aren't told apart.", "search": "The learned potential PET-MAD began 18 scans and 40 guesses with the bonds half made, and refined the lowest, which it also tried at 24 other places. Another learned potential climbed from 32 copies of the lowest tops. DFT tried 2 of the lowest paths, and a lower one may exist. Moves between sites and conformers are taken to be faster than the step. One calculator jumped between all these structures, which is the likely cause of any warning on its trajectory's energy.", "known_errors": ["Against 15 barriers of small molecules on Ru, Rh, Ir and NiAl, derived from measurements (three are those of functionals that match molecular beams, one of them RPBE), the mean absolute error was 0.41 eV (46% of the mean size) in rev-vdW-DF2, 0.50 (55%) in r²SCAN+rVV10, 0.35 (39%) in optB88-vdW and 0.16 (18%) in RPBE. On average rev-vdW-DF2 put the 7 from the gas 0.56 eV (77%) too low, the 5 splittings on the surface 0.29 eV (31%) too low and the 3 recombinations 0.28 eV (22%) too high. In rev-vdW-DF2, 29 differences between them of over 0.2 eV (0.87 on average) were 58% off, and 86% had the right sign. So rev-vdW-DF2 missed our pass mark (0.2 eV and 25%, with differences under 50% off and 85% right in sign). RPBE met it. Trends between faces are barely tested. No measured case had a halogen, a precursor or a large ligand, or was on Mo or a silicide.", "In all 26 whole reactions that were checked against tabulated enthalpies (of metal halides, carbonyls and RuO₄), all four methods put the way from the gaseous precursor to the film too far uphill, by a mean 1.6 to 1.9 eV a molecule (47% to 57% of the mean size). Their spread doesn't show this error, and how it's shared among the steps is unknown.", "A random 162 steps were searched again on PET-MAD alone, about three times as hard and from another seed. In rev-vdW-DF2 its top was over 0.1 eV lower (about 14% of a typical barrier) in 24, and that much higher in 11. Only 10 of the lower ones were converged saddles that lead to the products, and those were at most 0.5 eV lower.", "As a test of the program alone, VASP made r²SCAN+rVV10 single points on the same structures for 1099 steps of smaller fragments without spin. Its barriers differed from our DFT code's by a mean 0.004 eV (0.6% of their mean size), and by at most 0.03."], "outcome": "The top is a saddle that was converged on DFT's forces, with a negative curvature along its mode. DFT relaxations from its two sides gave the structures before and after it. Those could stop at 0.05 eV/Å, so either may be a shelf and no true minimum.", "top_above_the_reactants_eV": {"rev-vdW-DF2": 0.19, "r²SCAN+rVV10": 0.18, "optB88-vdW": 0.3, "RPBE": 0.37, "range": "0.19 eV, 73% of their mean size (0.12 eV without RPBE)"}, "top_above_the_free_molecule_eV": {"rev-vdW-DF2": -2.64, "r²SCAN+rVV10": -3.15, "optB88-vdW": -2.34, "RPBE": -0.04, "range": "3.11 eV, 152% of their mean size (0.81 eV without RPBE)", "signs": "agree"}, "reaction_energy_eV": {"rev-vdW-DF2": -1.48, "r²SCAN+rVV10": -1.6, "optB88-vdW": -1.38, "RPBE": -1.12, "range": "0.48 eV, 34% of their mean size (0.22 eV without RPBE)", "signs": "agree"}, "rates": {"about": "By transition-state theory, at kT/h over the highest in free energy of the top and the two sides, with no tunnelling, diffusion or count of equivalent paths. Where two fragments meet, a constant is per site, and is to be multiplied by both coverages. The adsorbate's atoms vibrate harmonically on a rigid slab, with imaginary modes and those under 50 cm⁻¹ raised to that, which understates the entropy of what is loosely bound.", "°C": [200, 300, 400], "forward": {"rev-vdW-DF2_zero_point_change_to_the_top_eV": -0.17, "rev-vdW-DF2_prefactor_over_the_top_at_300_°C_per_s": "1.8e+12", "log10_rate_constant_per_s": {"rev-vdW-DF2": [11.9, 12.0, 12.1], "r²SCAN+rVV10": [12.0, 12.1, 12.2], "optB88-vdW": [10.7, 11.0, 11.3], "RPBE": [10.0, 10.4, 10.8], "range": [2.0, 1.7, 1.4], "range_without_RPBE": [1.3, 1.1, 0.9]}}, "backward": {"rev-vdW-DF2_zero_point_change_to_the_top_eV": 0.06, "rev-vdW-DF2_prefactor_over_the_top_at_300_°C_per_s": "3.0e+12", "log10_rate_constant_per_s": {"rev-vdW-DF2": [-5.9, -2.7, -0.5], "r²SCAN+rVV10": [-7.2, -3.7, -1.3], "optB88-vdW": [-6.1, -2.8, -0.5], "RPBE": [-4.1, -1.2, 0.8], "range": [3.1, 2.5, 2.1], "range_without_RPBE": [1.3, 1.0, 0.8]}}, "from_the_gas": {"about": "Of an ideal gas that is trapped at every collision, and then either leaves or takes this step, on 15 sites a nm².", "collisions_per_site_and_s_at_10_Pa": [5200.0, 4800.0, 4400.0], "log10_chance_per_collision": {"rev-vdW-DF2": [0.0, 0.0, 0.0], "r²SCAN+rVV10": [0.0, 0.0, 0.0], "optB88-vdW": [0.0, 0.0, 0.0], "RPBE": [-4.8, -5.1, -5.3], "range": [4.8, 5.1, 5.3], "range_without_RPBE": [0.0, 0.0, 0.0]}}}, "in_rev-vdW-DF2": {"apart": {"Ru(CH3)Cp(CO)2*": "Ru to 3 Ru; C to 3 Ru (×2); O to 1 Ru (×2)", "Ru(cyclo[CCHCHCHCH])(CH3)(CO)2*": "Ru to 3 Ru; C to 1 Ru (×6); C to 3 Ru", "H*": "H to 3 Ru"}, "along_the_path": {"before": {"eV_against_the_top_on_the_structures_mesh": -0.2, "parting_C6–H7_Å": 1.1, "bonded": "Ru to 3 Ru; C to 3 Ru (×2); O to 1 Ru (×2)"}, "top": {"eV_against_the_top_on_the_structures_mesh": 0.0, "parting_C6–H7_Å": 1.46, "bonded": "Ru to 3 Ru; C to 1 Ru; H to 1 Ru; C to 3 Ru (×2); O to 1 Ru (×2)"}, "after": {"eV_against_the_top_on_the_structures_mesh": -0.55, "parting_C6–H7_Å": 2.49, "bonded": "Ru to 3 Ru; C to 1 Ru; H to 3 Ru; C to 3 Ru (×2); O to 1 Ru (×2)"}}, "at_the_top": {"bonds_to_the_slab_Å": {"Ru1–Ru(s)": [2.75, 2.75, 2.84], "C6–Ru(s)": [2.1], "H7–Ru(s)": [1.7], "C16–Ru(s)": [2.19, 2.23, 2.24], "O17–Ru(s)": [2.15], "C18–Ru(s)": [2.19, 2.24, 2.24], "O19–Ru(s)": [2.15]}, "own_bonds_Å": {"Ru1–C2": 2.17, "Ru1–C6": 2.35, "Ru1–C8": 2.32, "C6–C8": 1.45, "Ru1–C10": 2.24, "C8–C10": 1.42, "Ru1–C12": 2.24, "C10–C12": 1.44, "Ru1–C14": 2.32, "C6–C14": 1.45, "C12–C14": 1.42, "Ru1–C16": 1.99, "C16–O17": 1.25, "Ru1–C18": 1.99, "C18–O19": 1.25}, "bader_charge_e": -1.04, "bader_charges_e": {"Ru1": 0.71, "C2": -0.15, "C6": -0.22, "C8": -0.09, "C10": -0.1, "C12": -0.1, "C14": -0.09, "C16": 0.39, "O17": -1.05, "C18": 0.39, "O19": -1.05}, "work_function_eV": {"clean": 5.29, "with_it": 4.61}, "d_band_centre_of_the_bonded_atoms_when_clean_eV": -1.46, "largest_move_of_a_slab_atom_Å": 0.2, "wavenumbers_cm-1": "773i 67 78 86 119 129 153 163 173 205 212 254 279 309 312 334 336 359 371 399 417 420 471 480 563 565 593 796 798 804 813 815 822 863 885 983 1025 1042 1095 1160 1184 1266 1328 1373 1384 1396 1399 1414 1427 1703 2962 3060 3067 3094 3095 3145 3157", "structure_Å": "Ru1 0.00 0.00 2.35; C2 -1.44 0.84 3.75; H3 -1.84 0.02 4.36; H4 -2.26 1.32 3.20; H5 -0.93 1.58 4.36; C6 2.03 -1.17 2.17; H7 3.20 -1.85 1.63; C8 2.24 0.03 2.95; H9 2.92 0.84 2.67; C10 1.41 0.01 4.10; H11 1.36 0.78 4.86; C12 0.69 -1.24 4.09; H13 -0.01 -1.58 4.86; C14 1.09 -1.96 2.95; H15 0.72 -2.95 2.67; C16 -1.67 -0.80 1.62; O17 -2.64 -1.39 2.13; C18 -0.14 1.84 1.62; O19 -0.11 2.99 2.13; Ru(s) -0.23 -1.48 0.05; Ru(s) -1.60 0.92 0.20; Ru(s) 1.16 0.93 0.05; Ru(s) 2.50 -1.44 0.14; Ru(s) -3.00 -1.47 0.01; Ru(s) -0.23 3.33 0.01"}}, "notes": ["Whatever has over nine atoms other than H is in a wider cell than the rest. Each energy is taken against its own cell's clean slab."], "doubts": ["Some of these results are doubtful; see the notes after them."], "notes_on_the_results": {"doubts": ["Ru(cyclo[CCHCHCHCH])(CH3)(CO)2* has a ligand that touches its Ru only by another atom than the usual C, which is 2.66 Å away.", "Ru(cyclo[CCHCHCHCH])(CH3)(CO)2* has a ring that lies on the slab, and holds its Ru by only one carbon, so it's well on the way to splitting.", "On PET-MAD the molecule broke as it landed in 16 of 112 tries, so it probably also has a faster way to split than this one."]}, "run_times": ["a search for a fragment's poses with the learned potential PET-MAD (119 atoms): 1,992 s on 16 vCPUs (Intel Xeon).", "a search for a step's saddles with the learned potential PET-MAD (119 atoms): 722 s on 16 vCPUs (AMD EPYC).", "rev-vdW-DF2 search for a saddle and its ends in our DFT code, with the learned potential PET-MAD choosing the steps (119 atoms): 1,543 s on 16 vCPUs (AMD EPYC).", "rev-vdW-DF2 relaxation of a slab in our DFT code (100 atoms): 82 s on 16 vCPUs (AMD EPYC).", "rev-vdW-DF2 single point on a slab in our DFT code, with a search for lower electronic states, 3 runs (100 to 119 atoms): 47 to 878 s each on 16 vCPUs (AMD EPYC).", "r²SCAN+rVV10 single point on a slab in our DFT code, with a search for lower electronic states, 2 runs (100 to 119 atoms): 266 to 742 s each on 16 vCPUs (AMD EPYC).", "optB88-vdW single point on a slab in our DFT code, with a search for lower electronic states, 2 runs (100 to 119 atoms): 78 to 128 s each on 16 vCPUs (AMD EPYC).", "RPBE single point on a slab in our DFT code, with a search for lower electronic states, 2 runs (100 to 119 atoms): 54 to 94 s each on 16 vCPUs (AMD EPYC).", "searches for saddles and their ends with a learned potential, and not DFT (119 atoms): 20 s on one shared H100.", "rev-vdW-DF2 force constants of an adsorbate by finite differences in our DFT code, 4 runs (119 atoms): 1,087 to 2,439 s each on 16 vCPUs (AMD EPYC, Intel Xeon)."]}